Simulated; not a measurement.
{"formula": "VO2", "space_group": "Pnma", "property": "phonon spectrum", "method": {"name": "harmonic phonons by finite displacements in r²SCAN+U", "program": "The DFT code for the forces and phonopy 4.13 for the interpolation, with our own scripts for the force constants and sums", "known_error": "In our tests of r²SCAN on magnetic insulators, mostly with a U, the highest optical frequency at Γ, without any longitudinal shift, was typically 1% from the measured one and at worst 35% (17 crystals), and the entropy, which lacks the spins' part, up to 22% too low (4)."}, "notes": ["The force constants are from frozen waves at 9 distinct wavevectors, on a superlattice that is at least 11 Å across.", "The LO–TO splitting is from Born charges and ε∞ found by perturbation theory with PBEsol+U, on the crystal as relaxed in PBEsol+U, with a U of 2.4 eV on V, so the longitudinal modes and the highest frequency are less sure than the rest.", "The optical frequencies at Γ are without the shift of the longitudinal modes.", "The sums over the modes are given whether or not the crystal survives to each temperature, and leave out anharmonicity, thermal expansion and the spins' part.", "An instability between the calculated wavevectors could be missed, as could a weak one to a uniform strain.", "The Debye temperature is that of a Debye spectrum with the same mean frequency, and can lie far from the usual one, which rests on the sound waves.", "The dispersion's lines are in the reciprocal axes of the conventional cell, and run from Γ up to the wave that doubles the primitive cell. A point with * is interpolated, which is least sure for the lowest branches, and can make a real mode imaginary. At ζ = 0 the longitudinal modes have their shift for that direction.", "Wavevectors q are in the reciprocal axes of the conventional cell.", "The remaining notes are on the crystal's structure and ground state.", "A real form can lie above another if it is made at high pressure or temperature. DFT can also misrank two forms, as r²SCAN puts rutile above anatase, and hcp Co above bcc.", "r²SCAN+U can choose the wrong magnetic order, or give one to a crystal that really has none.", "A U can give moments to a compound with one d electron that really has none, as it does the metal SrVO₃, and VO₂, whose ions really pair."], "caution": "The crystal's structure or ground state is in some doubt; see the notes after the results.", "values": {"has_imaginary_modes": false, "highest_frequency_cm-1": 824, "optical_frequencies_at_gamma_cm-1": [58, 114, 154, 183, 197, 204, 226, 229, 252, 311, 313, 323, 332, 385, 408, 414, 418, 436, 450, 461, 469, 474, 475, 489, 489, 565, 570, 598, 686, 700, 771, 779, 818], "highest_longitudinal_frequency_at_gamma_cm-1": 824, "frequencies_at_zone_boundary_cm-1": {"q = (1/2, 0, 0)": [52, 52, 85, 85, 154, 154, 165, 165, 219, 219, 259, 259, 297, 297, 362, 362, 403, 403, 414, 414, 454, 454, 470, 470, 481, 481, 514, 514, 585, 585, 692, 692, 766, 766, 820, 820], "q = (1/2, 0, 1/2)": [75, 75, 89, 89, 169, 169, 218, 218, 227, 227, 264, 264, 291, 291, 293, 293, 406, 406, 430, 430, 452, 452, 475, 475, 477, 477, 479, 479, 572, 572, 688, 688, 728, 728, 788, 788], "q = (0, 0, 1/2)": [95, 95, 106, 106, 164, 164, 174, 174, 227, 227, 267, 267, 285, 285, 344, 344, 367, 367, 408, 408, 448, 448, 471, 471, 483, 483, 515, 515, 571, 571, 692, 692, 730, 730, 785, 785], "q = (0, 1/2, 1/2)": [142, 142, 205, 205, 220, 220, 244, 244, 274, 274, 288, 288, 332, 332, 366, 366, 394, 394, 409, 409, 466, 466, 476, 476, 488, 488, 491, 491, 590, 590, 604, 604, 701, 701, 715, 715], "q = (0, 1/2, 0)": [146, 146, 217, 217, 219, 219, 247, 247, 281, 281, 297, 297, 346, 346, 366, 366, 385, 385, 386, 386, 448, 448, 474, 474, 511, 511, 524, 524, 574, 574, 616, 616, 684, 684, 725, 725], "q = (1/2, 1/2, 1/2)": [183, 183, 183, 183, 232, 232, 232, 232, 280, 280, 280, 280, 356, 356, 356, 356, 389, 389, 389, 389, 464, 464, 464, 464, 498, 498, 498, 498, 600, 600, 600, 600, 708, 708, 708, 708], "q = (1/2, 1/2, 0)": [190, 190, 190, 190, 228, 228, 228, 228, 290, 290, 290, 290, 351, 351, 351, 351, 393, 393, 393, 393, 466, 466, 466, 466, 517, 517, 517, 517, 583, 583, 583, 583, 711, 711, 711, 711]}, "dispersion_cm-1": {"(ζ, 0, 0)": {"ζ = 0": [0, 0, 0, 58, 114, 155, 183, 204, 226, 229, 252, 257, 311, 313, 332, 385, 390, 408, 414, 418, 436, 461, 469, 474, 475, 489, 489, 530, 570, 598, 686, 700, 748, 779, 808, 818], "ζ = 1/4*": [30, 50, 58, 80, 106, 158, 174, 216, 222, 223, 224, 271, 295, 319, 338, 377, 396, 409, 410, 417, 443, 460, 469, 473, 476, 487, 498, 526, 575, 594, 688, 697, 755, 775, 812, 820], "ζ = 1/2": [52, 52, 85, 85, 154, 154, 165, 165, 219, 219, 259, 259, 297, 297, 362, 362, 403, 403, 414, 414, 454, 454, 470, 470, 481, 481, 514, 514, 585, 585, 692, 692, 766, 766, 820, 820]}, "(0, ζ, 0)": {"ζ = 0": [0, 0, 0, 58, 114, 155, 183, 197, 226, 229, 252, 311, 313, 323, 332, 385, 408, 414, 418, 425, 436, 450, 461, 469, 474, 489, 489, 565, 570, 598, 637, 686, 700, 771, 779, 818], "ζ = 1/4*": [102, 131, 142, 160, 177, 205, 229, 244, 250, 253, 279, 304, 340, 348, 349, 367, 373, 394, 407, 410, 415, 426, 457, 468, 495, 499, 511, 556, 566, 572, 633, 689, 694, 700, 741, 780], "ζ = 1/2": [146, 146, 217, 217, 219, 219, 247, 247, 281, 281, 297, 297, 346, 346, 366, 366, 385, 385, 386, 386, 448, 448, 474, 474, 511, 511, 524, 524, 574, 574, 616, 616, 684, 684, 725, 725]}, "(0, 0, ζ)": {"ζ = 0": [0, 0, 0, 58, 114, 155, 183, 197, 204, 229, 231, 271, 311, 313, 323, 332, 385, 408, 414, 418, 436, 450, 461, 469, 474, 475, 489, 515, 565, 598, 686, 700, 723, 771, 779, 824], "ζ = 1/4*": [51, 59, 102, 112, 116, 138, 183, 199, 202, 240, 249, 271, 288, 309, 319, 341, 375, 395, 407, 415, 439, 457, 464, 467, 475, 482, 491, 530, 575, 576, 689, 696, 722, 758, 773, 810], "ζ = 1/2": [95, 95, 106, 106, 164, 164, 174, 174, 227, 227, 267, 267, 285, 285, 344, 344, 367, 367, 408, 408, 448, 448, 471, 471, 483, 483, 515, 515, 571, 571, 692, 692, 730, 730, 785, 785]}}, "density_of_states": {"bin_width_cm-1": 50, "percent_of_modes": [0, 2, 5, 8, 7, 11, 7, 11, 8, 12, 6, 6, 2, 7, 4, 3, 0]}, "mean_frequency_cm-1": 406, "mean_frequency_by_element_cm-1": {"V": 300, "O": 459}, "debye_temperature_of_the_mean_frequency_K": 778, "widest_gap_cm-1": 0, "zero_point_energy_meV_per_atom": 75.5, "vibrational_free_energy_meV_per_atom": {"50 K": 75, "100 K": 75, "200 K": 69, "298 K": 56, "600 K": -16, "1000 K": -167}, "vibrational_entropy_J_per_K_mol_atoms": {"50 K": 0.5, "100 K": 2.7, "200 K": 9.1, "298 K": 15.4, "600 K": 29.9, "1000 K": 41.9}, "isochoric_heat_capacity_J_per_K_mol_atoms": {"50 K": 1.4, "100 K": 5.5, "200 K": 13.4, "298 K": 18.0, "600 K": 22.8, "1000 K": 24.1}, "isochoric_specific_heat_at_298_K_J_per_g_K": 0.651, "mean_on_site_force_constant_N_per_m": {"V": 351, "O": 226}, "rms_displacement_along_one_axis_at_298_K_Å": {"V": 0.067, "O": 0.074}, "rms_displacement_along_one_axis_at_0_K_Å": {"V": 0.039, "O": 0.053}, "rms_displacement_by_axis_at_298_K_Å": {"V": {"a": 0.064, "b": 0.063, "c": 0.072}, "O": {"a": 0.072, "b": 0.07, "c": 0.079}}}, "measured": ["Measured on VO2 (semiconducting (low-temperature), P21/c): Debye temperature 750 K (150 to 300 K, calorimetric, heat capacity).", "Measured on VO2 (phase not stated): Debye temperature 750 K (150 to 300 K, calorimetric, heat capacity).", "Measured on V2O4 (P21/c): heat capacity 28.3 cal/(mol K) (298 K).", "Measured on VO2 (P21/c): heat capacity 14.2 cal/(mol K) (298 K).", "Measured on VO2 (P21/c): heat capacity 59 J/(mol K) (298 K).", "Measured on VO2 (low-temperature phase, P21/c): highest zone-centre phonon 710 cm⁻¹ (infrared-active, E perpendicular to a_m, infrared spectroscopy).", "Measured on VO2 (α): standard entropy 12.32 cal/(mol K) (298 K).", "Measured on VO2 (α): standard entropy 51.78 J/(mol K) (298 K).", "Measured on V2O4 (monoclinic distorted rutile, P21/c): standard entropy 24.5 cal/(mol K) (298.15 K)."], "structure": {"cell": {"a": 9.178, "b": 3.014, "c": 4.659}, "sites": [["V", "4c", 0.1357, 0.25, 0.0287], ["O", "4c", 0.2747, 0.25, 0.714], ["O", "4c", 0.4623, 0.25, 0.3032]], "relaxed_in": "r²SCAN+U (U = 1 eV on V)", "starting_structure": "a calculated one from the Alexandria database"}, "ground_state": {"method": "r²SCAN+U", "program": "dft", "energy_above_hull_meV_per_atom": 55, "magnetic_order": "ferromagnetic"}, "notes_on_the_results": {"notes": ["The zone's boundary is listed only where a wave doubles the cell. The softest mode there has 60% of its kinetic energy on V and 40% on O, and moves the atoms mostly along c. O moves furthest.", "The spectrum has no gap wider than 6 cm⁻¹.", "The forces are those of its calculated ferromagnetic order at 0 K.", "The remaining notes are on the crystal's structure and ground state.", "The crystal lies 55 meV per atom above another structure of this formula, one from our own calculations in space group P2_1/c.", "Another structure of this formula, a measured one (COD 3000344) in space group P2_1/c, lies 46 meV per atom below the crystal."]}, "run_times": {"this_property": ["r²SCAN+U single point, 69 runs (spin-polarised): from 11 s (12 atoms, 512 k-points) to 3.9 min (48 atoms, 128 k-points) on 16 vCPUs (AMD EPYC), summing to 2.1 h.", "PBEsol+U single point, 6 runs (12 atoms, spin-polarised): from 5 s (36 k-points, light settings) to 21 s (288 k-points) on 4 vCPUs (AMD EPYC), summing to 65 s.", "PBEsol+U search for the lowest filling of the orbitals, 2 runs (12 atoms, 30 k-points, spin-polarised, light settings): 3 to 22 s each on 4 vCPUs (AMD EPYC).", "PBEsol+U relaxation (12 atoms, 168 k-points, spin-polarised, 7 steps): 14 s on 16 vCPUs (AMD EPYC).", "PBEsol+U single point with band energies (12 atoms, 288 k-points, bands at 180 k-points, spin-polarised): 11 s on 16 vCPUs (AMD EPYC).", "PBEsol+U single point with band energies, 2 runs (12 atoms, 288 k-points, spin-polarised): 18 s (bands at 15 k-points) and 23 s (bands at 44 k-points) on 4 vCPUs (AMD EPYC).", "PBEsol+U DFPT permittivity and Born charges with their ground state (12 atoms, 180 k-points, further k-points of its own for the field's response, spin-polarised): 31 s on 16 vCPUs (AMD EPYC).", "phonopy, phonon spectrum and thermal properties from given force constants (12 atoms): 5 s on 4 vCPUs (Intel Xeon).", "phonopy, phonon density of states from given force constants (12 atoms): 3 s on 4 vCPUs (AMD EPYC).", "phonopy, phonon dispersion from given force constants (12 atoms): 2 s on 4 vCPUs (Intel Xeon).", "Together these used 34 vCPU-hours."]}}